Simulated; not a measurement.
{"formula": "Y3AgAu2Zn2In", "space_group": "Amm2", "property": "orbital make-up of the electronic states", "method": {"name": "r²SCAN, with Löwdin's projections of the states", "program": "our DFT code", "known_error": "In our tests on 61 crystals, our DFT code and VASP agreed within 0.05 eV on a centre and 1 point on a share nine times in ten, but another choice of orbitals often changes a share by 10 to 60% of itself, and typically moves a centre by 0.1 eV, or by 0.3 for an early metal's d and 0.7 for a metal's p."}, "notes": ["Our DFT code projects the states on free atoms' orbitals, made orthogonal by Löwdin's method, and our own script averages over energy, so counts and shares are approximate.", "A shell's centre is the mean energy of the middle 80% of its filled states, over all its element's atoms, and its marks are the means around their 10% and 90% points. Its count includes its share of the bonds, so a formally empty shell has one too.", "In our tests against measurement (in arXiv:1505.05245 and arXiv:2007.11150), r²SCAN put the d states of Zn and Cd 1.6 to 3.2 eV too high.", "Energies are from the Fermi level, and states are counted down to −12 eV, or −17 for Y 4d, Zn 3d, In 5s and In 5p. A shell may have gaps between its marks, so its centre is a mean and needn't be a level. Weight in a distant band can pull a mark far out, and the centre too.", "Densities of states are of both spins, and are converged to about 5%, except beside narrow peaks and in dips. Those at the Fermi level are averaged over about 0.1 eV, so beside a steep edge they take in its tail.", "The rest of the states lies in shells that aren't named, such as most elements' outer s, or in no orbital, as between the atoms. Most metals' empty p shells aren't projected on, so their neighbours' counts and shares take in part of that weight.", "The d shell of Y is wide enough to take in part of the neighbours' states, so its weight in the filled states and at the Fermi level can be too high.", "These states are calculated without spin–orbit coupling, which would split Au 5d and In 5p."], "values": {"filled_shells": {"Y 4d": {"electrons_per_atom": 2.3, "centre_eV": -2.31, "lower_mark_eV": -5.9, "upper_mark_eV": -0.2}, "Ag 4d": {"electrons_per_atom": 9.8, "centre_eV": -5.31, "lower_mark_eV": -6.2, "upper_mark_eV": -4.7}, "Au 5d": {"electrons_per_atom": 9.5, "centre_eV": -5.22, "lower_mark_eV": -5.9, "upper_mark_eV": -4.5}, "Zn 3d": {"electrons_per_atom": 10.0, "centre_eV": -7.23, "lower_mark_eV": -7.4, "upper_mark_eV": -6.8}, "In 5s": {"electrons_per_atom": 1.3, "centre_eV": -5.81, "lower_mark_eV": -8.0, "upper_mark_eV": -2.0}, "In 5p": {"electrons_per_atom": 2.7, "centre_eV": -2.46, "lower_mark_eV": -6.0, "upper_mark_eV": -0.4}}, "states_at_the_fermi_level_per_eV_per_atom": 0.62, "mean_states_per_eV_per_atom_in_ranges_from_the_fermi_level": {"−1.5 to 0 eV": 0.53, "−0.3 to 0 eV": 0.68, "0 to 0.3 eV": 0.49, "0 to 1.5 eV": 0.46}, "shares_at_the_fermi_level_percent": {"Y 4d": 55, "In 5p": 10, "Au 5d": 2, "In 5s": 1, "Ag 4d": 1, "the rest": 30}, "states_at_the_fermi_level_per_eV_per_atom_of_its_element": {"Y 4d": 1.04, "Ag 4d": 0.045, "Au 5d": 0.064, "Zn 3d": 0.008, "In 5s": 0.049, "In 5p": 0.59}}, "structure": {"cell": {"a": 3.846, "b": 13.106, "c": 7.634}, "sites": [["Y", "2a", 0, 0, 0], ["Y", "4d", 0, 0.2085, 0.393], ["Ag", "2a", 0, 0, 0.6137], ["Au", "4e", 0.5, 0.1683, 0.0951], ["Zn", "4e", 0.5, 0.1312, 0.726], ["In", "2b", 0.5, 0, 0.3466]], "relaxed_in": "r²SCAN", "starting_structure": "a calculated one from the Open Quantum Materials Database"}, "ground_state": {"method": "r²SCAN", "program": "our DFT code", "energy_above_hull_meV_per_atom": 7, "magnetic_order": "none"}, "notes_on_the_results": {"notes": ["Within 1.5 eV of the Fermi level the density of states, per eV and atom and averaged over about 0.1 eV, is highest (0.78) at +1.40 eV. Within 1.5 eV of the Fermi level it is lowest (0.28) at +0.80 eV."]}, "run_times": {"this_property": ["Our DFT code, r²SCAN single point with density of states (9 atoms, 324 k-points, 1,700-point k-mesh for the density of states): 44 s on 16 vCPUs (AMD EPYC)."]}}